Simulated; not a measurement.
{"formula": "C2H8NO2P", "space_group": "P2_1/c", "property": "spin–orbit splittings at the band edges", "method": {"name": "r²SCAN with spin–orbit coupling", "program": "dft", "known_error": "In our tests on 11 semiconductors with no atom heavier than tellurium, r²SCAN's split-off energies were typically 5% under the measured ones (in Carrier and Wei, arXiv:cond-mat/0403409), while its gaps are usually too narrow, and its spin splittings have had only one test against measurement (Sakano et al., arXiv:1205.3005)."}, "notes": ["The bands, and so the gap, were made self-consistent with spin–orbit coupling, with no atom moved.", "The crystal has an inversion, which with time reversal keeps every level twofold, so no band's spins are split.", "Coordinates of k are in the reciprocal axes of the conventional cell.", "The remaining notes are on the crystal's structure and ground state.", "In a crystal of molecules, the gap in r²SCAN+rVV10 was typically 35 to 45% narrower than by G₀W₀ in our tests."], "values": {"r²SCAN_gap_without_the_coupling_eV": 5.69, "r²SCAN_gap_with_the_coupling_eV": 5.69, "valence_top_at": "zone-boundary point k = (0.5, 0, 0)", "conduction_bottom_at": "Γ", "valence_spin_splitting_meV": 0, "valence_spin_splitting_coefficient_α_eV_Å": 0, "conduction_spin_splitting_meV": 0, "conduction_spin_splitting_coefficient_α_eV_Å": 0}, "structure": {"cell": {"a": 5.848, "b": 6.115, "c": 13.043, "beta": 99.69}, "sites": [["C", "4e", 0.1391, 0.2296, 0.1431], ["C", "4e", 0.2828, 0.719, 0.9942], ["H", "4e", 0.1423, 0.0918, 0.6475], ["H", "4e", 0.1808, 0.7538, 0.0553], ["H", "4e", 0.2176, 0.1789, 0.0766], ["H", "4e", 0.2337, 0.2302, 0.3045], ["H", "4e", 0.2527, 0.5235, 0.7511], ["H", "4e", 0.2787, 0.5434, 0.9785], ["H", "4e", 0.4526, 0.1663, 0.2377], ["H", "4e", 0.4622, 0.7291, 0.5199], ["P", "4e", 0.1615, 0.6337, 0.3787], ["O", "4e", 0.1667, 0.1097, 0.8988], ["O", "4e", 0.2707, 0.7061, 0.2862], ["N", "4e", 0.2768, 0.1439, 0.2406]], "relaxed_in": "r²SCAN+rVV10", "starting_structure": "a calculated one from the Materials Project"}, "ground_state": {"method": "r²SCAN+rVV10", "program": "dft", "energy_above_hull_meV_per_atom": 57, "magnetic_order": "none"}, "notes_on_the_results": {"notes": ["Without the coupling, neither edge is a threefold level that lies clear of the other bands, so no split-off energy is given."]}, "run_times": {"this_property": ["r²SCAN single point, 2 runs (56 atoms): 6 s (24 k-points) and 14 s (96 k-points) on 16 vCPUs (AMD EPYC).", "r²SCAN single point with band energies, 3 runs (56 atoms, 24 k-points): from 9 s (bands at 10 k-points) to 20 s (bands at 76 k-points) on 16 vCPUs (AMD EPYC), summing to 45 s.", "r²SCAN+SOC single point with band energies (56 atoms, 24 k-points, with a search for the band edges over many further k-points): 18 s on 16 vCPUs (AMD EPYC).", "Together these used 22 vCPU-minutes."]}}